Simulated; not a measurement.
{"formula": "Tl2PtCl6", "space_group": "Fm-3m", "property": "lattice thermal conductivity", "of": {"temperature_K": 600}, "method": {"name": "the phonons' Boltzmann equation with three-phonon, four-phonon and isotope scattering, and wave-like tunnelling between branches, on forces from r²SCAN+rVV10", "program": "The DFT code, phono3py 4.13 and FourPhonon 1.3, with our own scripts for the force constants", "known_error": "In our tests near 300 K, some in PBEsol, crystals that were too anharmonic for this method or had imaginary modes came out at 0.3 to 4 times the measured value."}, "notes": ["Wavevectors q are in the reciprocal axes of the conventional cell.", "The vibrations are calculated without spin–orbit coupling, which can shift them with such heavy atoms.", "The remaining notes are on the crystal's structure and ground state.", "In our tests on compounds of Rh, Ir, Pd, Pt or Au with oxygen or a halogen, the gap in r²SCAN+rVV10 was typically 30 to 50% narrower than HSE06's, which may itself be too wide."], "caution": "Some of these results are doubtful; see the notes after them.", "values": {"conductivity_W_per_m_K": null}, "structure": {"cell": {"a": 9.694}, "sites": [["Tl", "8c", 0.25, 0.25, 0.25], ["Pt", "4a", 0, 0, 0], ["Cl", "24e", 0.2399, 0, 0]], "relaxed_in": "r²SCAN+rVV10", "starting_structure": "a measured one from the Crystallography Open Database"}, "ground_state": {"method": "r²SCAN+rVV10", "program": "dft", "energy_above_hull_meV_per_atom": 0, "magnetic_order": "none"}, "notes_on_the_results": {"notes": ["The conductivity isn't settled, since at 600 K the calculated widths of its phonons are on average 18.0% of their frequencies, counting none as over 100%, and we trust this perturbation theory only up to 8%. Without four-phonon scattering, whose calculated rates are unsure once they are so high, the mean width would be 5.3%. The fitted force constants give no imaginary phonon.", "The solution itself came to 0.29 W/(m K), as a mean over directions. That and the figures below may be far off, and count as no values. In our tests, crystals that were too anharmonic mostly came out at 0.4 to 0.9 times their measured conductivities, but CuI at 4 times. The force constants were fitted to the forces in 56 randomly displaced supercells, with Born charges found by perturbation theory with r²SCAN.", "The heat capacity is 1.61 MJ/(m³ K). In displacements as large as classical thermal motion's, the cubic forces are 24% of the harmonic ones. The strongest bonds set that figure, which says little of a loosely held atom. Over all the modes, most of which carry little heat, the phonons' widths are on average 18.0% of their frequencies, and would be 5.3% without four-phonon scattering. Four-phonon collisions make 40% of the scattering of those that carry the heat.", "Half of the heat is carried by phonons below 19 cm⁻¹, and nine tenths below 72, in a spectrum that reaches 349 and whose widest gap runs from 191 to 317. Half is carried by free paths of over 5.9 nm, in modes that hold 0.42% of the heat capacity. Half is carried by phonons that are faster than 1.3 km/s, and half by those that live longer than 3.5 ps. These medians follow whichever modes still carry the heat, so more scattering can raise them.", "By frequency, in steps of 20 cm⁻¹ from zero, the shares of the heat are 52, 23, 11, 5, 0, 0, 0, 1 and 3%, with 5% above 180. By branch, counted from the lowest at each wavevector, the first 6 carry 24, 20, 29, 1, 1 and 5%, and the other 21 together 19%.", "These are the 8 modes with the largest shares of the heat on this mesh of 1,331 wavevectors, each with its number of equivalent wavevectors, its frequency, speed and lifetime, and their joint share: branch 3 at q = (1/11, 1/11, 1/11), ×8, 15 cm⁻¹, 2.6 km/s, 13 ps, 11.2%; branch 3 at q = (2/11, 0, 0), ×6, 15 cm⁻¹, 2.4 km/s, 16 ps, 7.8%; branch 1 at q = (1/11, 1/11, 1/11), ×8, 7 cm⁻¹, 1.3 km/s, 25 ps, 5.5%; branch 2 at q = (1/11, 1/11, 1/11), ×8, 7 cm⁻¹, 1.3 km/s, 25 ps, 5.5%; branch 3 at q = (3/11, 1/11, 1/11), ×24, 26 cm⁻¹, 2.2 km/s, 2.5 ps, 3.3%; branch 1 at q = (3/11, 1/11, 1/11), ×24, 14 cm⁻¹, 1.4 km/s, 6.2 ps, 3.2%; branch 1 at q = (2/11, 2/11, 0), ×12, 11 cm⁻¹, 1.2 km/s, 16 ps, 3.2%; branch 3 at q = (2/11, 2/11, 0), ×12, 23 cm⁻¹, 2.3 km/s, 3.9 ps, 3.1%. The modes nearest Γ also stand for the longer waves that the mesh misses, so their shares, and those of the lowest frequencies, depend on the mesh. The four-phonon rates are sampled at random, so the lifetime and share of a mode that is scattered mostly that way can be far off.", "It would be 73% higher without four-phonon scattering, the same with one isotope of each element, and the same by relaxation times, which treat every collision as resisting the flow. Tunnelling between modes gives 46% of it, or 0.13 W/(m K), which is left out of the shares of the heat above. Our own correction for the longest sound waves, which phono3py's mesh samples poorly, gives 9% of the conductivity. In grains of 100 nm, whose walls scatter every phonon, it is 0.27 W/(m K), or 93% as much. Of the heat in those grains, tunnelling aside, half is carried below 22 cm⁻¹ and nine tenths below 143, and the lowest three branches carry 69%. Tunnelling isn't calculated again for the mean values without four-phonon scattering, with one isotope of each element and in grains, but is held at 0.13 W/(m K).", "By the fitted force constants, the lowest optical mode at Γ is 35 cm⁻¹, with 100% of its kinetic energy on Tl; and the lowest mode of the waves that double the cell, at L, is 27 cm⁻¹, moving the atoms mostly across the wavevector, with 70% of its kinetic energy on Tl, 15% on Cl and 15% on Pt. Under 40 cm⁻¹ the fit can be off by tens of cm⁻¹, and can hide a weak instability.", "At 600 K its phonons are strongly damped. Heat then also shifts their frequencies, which is left out, and can change the value by a third or more.", "A separate calculation of its harmonic spectrum, by frozen waves, found no imaginary mode at its own wavevectors."]}, "run_times": {"this_property": ["Drawing of randomly displaced supercells: 1 s on 4 vCPUs (Intel Xeon).", "r²SCAN+rVV10 single point, 56 runs: from 8 s (27 atoms, 12 k-points) to 19 s (45 atoms, 9 k-points) on 16 vCPUs (AMD EPYC), summing to 11 min.", "r²SCAN+rVV10 single point, 4 runs (27 atoms, 9 k-points): 13 to 20 s each on 4 vCPUs (AMD EPYC), summing to 67 s.", "r²SCAN DFPT permittivity and Born charges with their ground state (9 atoms, 4×4×4 k-mesh, further k-points of its own for the field's response): 31 s on 4 vCPUs (AMD EPYC).", "phono3py and FourPhonon, phonon Boltzmann transport with three-phonon scattering and randomly sampled four-phonon processes, after a fit of force constants to given forces (9 atoms, 1,331 three-phonon q-points): 51 s on 16 vCPUs (Intel Xeon).", "Together these used 3.4 vCPU-hours."]}}